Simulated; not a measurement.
{"molecule": "SO2Br", "what": "The cross section and rate for the ionisation of bromodioxosulfur by electrons, with its polarisability, in the gas", "formula": "BrO2S", "about": "Each species is calculated as one molecule in vacuum, in its lowest form found. Molecules are chosen to fill series, and some have never been made.", "series": ["The ions of MO2Br, in the gas", "The ions of SO2X, in the gas", "The ions of SOₙBr, in the gas", "The ions of SO2Brₙ, in the gas"], "method": {"structure": "The lowest form found of the neutral, a doublet, from starts that the learned potential OrbMol-v2 proposed. It was relaxed in ωB97X-D3(BJ), in PySCF.", "cross_section": "The binary-encounter-Bethe (BEB) model of Kim and Rudd (Phys. Rev. A 50, 3954), a formula with no fitted constant, on the binding and kinetic energies of Hartree–Fock orbitals from PySCF 2.15.1. Those are in def2-TZVP. The level with the largest share (92%) of the orbital that ωB97X-D3(BJ)'s ion lacks is moved to ωB97M-V's vertical ionisation energy, as is any that lies above that, and the others keep Hartree–Fock's energies, which are often too deep. The rates depend strongly on those levels, so they're rougher than the peak. It's the total over all the ions that a collision gives, but leaves out excitation followed by autoionisation. Orbitals of like energies are listed together. Atoms beyond Ne have that basis uncontracted, and SBKJC core potentials, after Huo and Kim (Chem. Phys. Lett. 319, 576). Ionisation from those cores is left out.", "on_G₀W₀'s_levels": "The same sum, on ωB97X-D3(BJ)'s orbitals in that basis, with their binding energies from PySCF's G₀W₀ (density-fitted, by analytic continuation), and with no level moved. Each estimates a band of the photoelectron spectrum, without spin–orbit coupling, though beyond about 20 eV a real band often breaks up into satellites. Levels that DFT puts deeper than 40 eV only keep DFT's energies, and are marked so. A level's make-up is Löwdin's, in the free atoms' orbitals. Each spin has levels of its own, which only roughly stand for the ion's multiplets.", "dipole_and_polarisability": "ωB97M-V without its VV10 term, in PySCF, with all electrons in x2c-TZVPPall and diffuse functions. The polarisability is the electronic part alone, from the dipole in small static fields."}, "checks_against_measurements": ["On 13 measured peak cross sections of main-group molecules (etchants, CO2 and halides of Si, Ga, Ge and Sn), BEB on Hartree–Fock's levels is off by a mean of 1.54 Å² (20.6%), and it misses the limits that were set beforehand (20% in values, 50% in their differences, and 85% of those with the right sign). Its mean signed error is -9.8%, and its largest is 3.71 Å². Its differences between related molecules are 38% off, and 10 of the 11 that are clearly not zero have the right sign. On those 13, BEB on G₀W₀'s levels is off by 22.7%, and misses the limits too. On 7 more (alcohols, oxides of nitrogen and C2H2), which are too few to judge, the two are off by 12.5% and 20.6%, or 16.1% and 19.5% with a rough value for SiMe4.", "The rates, and the cross sections away from the peak, aren't checked.", "On 240 measured photoelectron bands up to 20 eV, of 50 small closed-shell molecules with no metal (matched in order), G₀W₀ is off by a mean of 0.24 eV (1.6%) and at most 1.0 eV, which passes the limit of 3% that was set beforehand. On 58 measured first bands of closed shells, many with heavy atoms, G₀W₀ is off by a mean of 0.15 eV (1.3%) and at most 0.5 eV, which passes the limit of 3% that was set beforehand. Radicals' aren't checked.", "On 16 measured polarisabilities (of hydrides, halides, three metallocenes and OsO4), ωB97M-V is off by a mean of 0.31 Å³ (3.6%), which passes the limit of 6% that was set beforehand, as do its trends. It had no case like this one, so this counts as unchecked."], "vertical_ionisation_energy_eV": {"ωB97M-V": 10.73, "PBE0-D3(BJ)": 10.83, "r²SCAN-D4": 10.73, "B2GP-PLYP-D3(BJ)": 10.64, "CCSD(T)": 10.57}, "Hartree–Fock_orbitals_[binding_eV,kinetic_eV,electrons]": [[12.2, 38.0, 1, "moved to the ionisation energy"], [12.5, 23.9, 2], [12.6, 19.9, 1], [12.9, 23.2, 1], [13.8, 56.5, 1], [14.0, 47.7, 1], [15.1, 59.7, 2], [15.3, 50.6, 1], [15.8, 59.4, 1], [17.9, 37.5, 1], [18.7, 60.6, 1], [19.1, 41.5, 1], [19.4, 37.3, 1], [19.4, 61.9, 1], [19.6, 44.7, 1], [23.1, 49.2, 1], [24.4, 44.9, 1], [29.1, 16.0, 1], [30.3, 15.8, 1], [37.9, 72.4, 1], [38.7, 74.2, 1], [41.1, 55.6, 2], [561.2, 794.5, 4]], "BEB_cross_section_Å²": {"12 eV": 0.0644, "15 eV": 0.694, "20 eV": 2.3, "30 eV": 5.0, "50 eV": 7.49, "70 eV": 8.22, "100 eV": 8.22, "200 eV": 6.78, "500 eV": 4.09, "1000 eV": 2.51}, "its_peak": {"eV": 84, "Å²": 8.31}, "BEB_rate_coefficient_for_Maxwellian_electrons_m³_per_s": {"kT = 2 eV": {"value": 9.6e-17, "with_the_methods'_highest_and_lowest_ionisation_energies": [9.4e-17, 1e-16]}, "kT = 3 eV": {"value": 1e-15, "with_the_methods'_highest_and_lowest_ionisation_energies": [1e-15, 1e-15]}, "kT = 5 eV": {"value": 8.1e-15, "with_the_methods'_highest_and_lowest_ionisation_energies": [8e-15, 8.2e-15]}, "kT = 10 eV": {"value": 4.9e-14, "with_the_methods'_highest_and_lowest_ionisation_energies": [4.9e-14, 4.9e-14]}}, "on_G₀W₀'s_levels": {"G₀W₀_levels_[binding_eV,kinetic_eV,electrons,make-up]": [[10.8, 42.8, 1, "35% Br 4p, 34% O 2p"], [11.7, 28.1, 2, "83% Br 4p"], [12.0, 21.7, 2, "92% Br 4p"], [13.1, 49.7, 1, "62% O 2p, 28% Br 4p"], [13.1, 61.6, 1, "94% O 2p"], [13.6, 58.1, 2, "85% O 2p"], [13.7, 51.1, 1, "66% O 2p, 26% Br 4p"], [14.0, 58.3, 1, "89% O 2p"], [16.7, 38.7, 1, "52% O 2p, 41% S 3p"], [16.7, 62.3, 1, "71% O 2p"], [17.1, 63.1, 1, "72% O 2p"], [17.4, 40.4, 3, "47% O 2p, 34% S 3p"], [20.5, 49.0, 1, "29% O 2s, 26% O 2p"], [21.1, 46.2, 1, "27% O 2s, 26% S 3s"], [25.6, 16.2, 2, "82% Br 4s"], [32.5, 74.1, 2, "69% O 2s, 25% S 3p"], [35.1, 53.3, 2, "52% O 2s, 30% S 3s"], [524.6, 793.8, 4, "100% O 1s", "DFT's"]], "BEB_cross_section_Å²": {"12 eV": 0.0884, "15 eV": 1.05, "20 eV": 3.01, "30 eV": 6.06, "50 eV": 8.76, "70 eV": 9.48, "100 eV": 9.39, "200 eV": 7.65, "500 eV": 4.58, "1000 eV": 2.8}, "its_peak": {"eV": 80, "Å²": 9.54}, "BEB_rate_coefficient_for_Maxwellian_electrons_m³_per_s": {"kT = 2 eV": 1.4e-16, "kT = 3 eV": 1.4e-15, "kT = 5 eV": 1e-14, "kT = 10 eV": 6e-14}, "agreement": "Its first level, at 10.83 eV, is 1% above ωB97M-V's vertical ionisation energy without its spin–orbit shift. Its peak is 15% above that on Hartree–Fock's levels, and its rate at kT = 3 eV is 36% above theirs."}, "in_ωB97M-V": {"dipole_moment_D": 1.55, "mean_polarisability_Å³": 7.89}, "atoms_in_ωB97X-D3(BJ)_Å": "S 0.000 0.000 0.000; O -0.915 0.593 0.930; O 0.098 0.453 -1.356; Br 2.075 0.047 0.916", "run_times": ["ωB97X-D3(BJ) relaxations of a neutral species, with its vibrations, and its single points in four functionals and with spin–orbit coupling, and its ions at that structure, its Hartree–Fock orbitals and its dipole in small fields, in PySCF (4 atoms): 236 s on 4 vCPUs (AMD EPYC).", "ωB97X-D3(BJ) single points of a neutral and its cation, with the neutral's Hartree–Fock orbitals and G0W0 levels, in PySCF (4 atoms): 55 s on 4 vCPUs (AMD EPYC)."]}